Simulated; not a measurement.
{"formula": "MgTiAg2", "space_group": "Fm-3m", "property": "orbital make-up of the electronic states", "method": {"name": "r²SCAN, with Löwdin's projections of the states", "program": "our DFT code", "known_error": "In our tests on 61 crystals, our DFT code and VASP agreed within 0.05 eV on a centre and 1 point on a share nine times in ten, but another choice of orbitals often changes a share by 10 to 60% of itself, and typically moves a centre by 0.1 eV, or by 0.3 for an early metal's d and 0.7 for a metal's p."}, "notes": ["Our DFT code projects the states on free atoms' orbitals, made orthogonal by Löwdin's method, and our own script averages over energy, so counts and shares are approximate.", "A shell's centre is the mean energy of the middle 80% of its filled states, over all its element's atoms, and its marks are the means around their 10% and 90% points. Its count includes its share of the bonds, so a formally empty shell has one too.", "Energies are from the Fermi level, and states are counted down to −12 eV, or −17 for Ti 3d. A shell may have gaps between its marks, so its centre is a mean and needn't be a level. Weight in a distant band can pull a mark far out, and the centre too.", "Densities of states are of both spins, and are converged to about 5%, except beside narrow peaks and in dips. Those at the Fermi level are averaged over about 0.1 eV, so beside a steep edge they take in its tail.", "The rest of the states lies in shells that aren't named, such as most elements' outer s, or in no orbital, as between the atoms. Most metals' empty p shells aren't projected on, so their neighbours' counts and shares take in part of that weight."], "caution": "The crystal's structure or ground state is in some doubt; see the notes after the results.", "values": {"filled_shells": {"Ti 3d": {"electrons_per_atom": 3.1, "centre_eV": -1.24, "lower_mark_eV": -5.0, "upper_mark_eV": -0.2}, "Ag 4d": {"electrons_per_atom": 9.8, "centre_eV": -5.31, "lower_mark_eV": -6.0, "upper_mark_eV": -4.5}}, "states_at_the_fermi_level_per_eV_per_atom": 0.55, "mean_states_per_eV_per_atom_in_ranges_from_the_fermi_level": {"−1.5 to 0 eV": 0.61, "−0.3 to 0 eV": 0.78, "0 to 0.3 eV": 0.42, "0 to 1.5 eV": 0.84}, "shares_at_the_fermi_level_percent": {"Ti 3d": 70, "Ag 4d": 6, "the rest": 24}, "states_at_the_fermi_level_per_eV_per_atom_of_its_element": {"Ti 3d": 1.54, "Ag 4d": 0.063}}, "structure": {"cell": {"a": 6.546}, "sites": [["Mg", "4a", 0, 0, 0], ["Ti", "4b", 0.5, 0.5, 0.5], ["Ag", "8c", 0.25, 0.25, 0.25]], "relaxed_in": "r²SCAN", "starting_structure": "a calculated one from the Alexandria database"}, "ground_state": {"method": "r²SCAN", "program": "our DFT code", "energy_above_hull_meV_per_atom": 117, "magnetic_order": "antiferromagnetic"}, "notes_on_the_results": {"notes": ["Within 1.5 eV of the Fermi level the density of states, per eV and atom and averaged over about 0.1 eV, is highest (1.36) at +0.90 eV. Within 1.5 eV of the Fermi level it is lowest (0.38) at −1.40 eV.", "The remaining notes are on the crystal's structure and ground state.", "Only some starts reach its moments, and DFT often gives such a metal moments that the real one lacks, so this one's may not be real.", "In its magnetic order, a distortion strains the crystal by up to 0.5%, which is averaged out in the structure that is given."]}, "run_times": {"this_property": ["Our DFT code, r²SCAN single point with density of states (8 atoms, 384 k-points, 1,960-point k-mesh for the density of states, spin-polarised): 28 s on 16 vCPUs (Intel Xeon)."]}}